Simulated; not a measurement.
{"formula": "NH4NiWSe4", "space_group": "P1", "property": "refractive index and optical absorption", "method": {"name": "r²SCAN+rVV10 by independent particles, moved to HSE06's gap, without excitons, local fields, phonons or spin–orbit coupling", "program": "dft", "known_error": "We have no test on magnets, and in our tests on 54 other crystals with direct gaps over 1.2 eV, it missed the refractive index measured below the gap by 3% on average."}, "notes": ["HSE06 can open a false gap in a magnetic chalcogenide, pnictide or intermetallic compound of V, Cr, Fe, Co or Ni that is really a metal, or make a real gap far too wide: in one of our tests three times the measured one.", "The onsets share the error of HSE06's gap. In our tests on 44 magnetic insulators of 3d metals, HSE06 missed the measured gap, mostly an edge of absorption, by 0.7 eV on average, and was usually too wide.", "The remaining notes are on the crystal's structure and ground state.", "r²SCAN's large moments can open a gap in a chalcogenide or pnictide of Fe, Co or Ni that is really a metal, as FeSe is, though a real gap may also be over twice as wide.", "r²SCAN+rVV10 can choose the wrong magnetic order, or give one to a crystal that really has none."], "caution": "Some of these results are doubtful; see the notes after them.", "values": {"refractive_index_at_long_wavelengths": 2.73, "electronic_permittivity": 7.51, "refractive_index_at_589_nm": 2.56, "refractive_index_at_589_nm_by_polarisation": {"at 48° from c": 2.15, "at 43° from b": 2.39, "at 9° from a": 3.13}, "birefringence_at_long_wavelengths": 0.387, "birefringence_at_589_nm": 0.98, "abbe_number": null, "onset_of_direct_absorption_at_1_per_μm_eV": 1.75, "onset_above_band_gap_eV": 0.08, "onset_of_direct_absorption_at_10_per_μm_eV": 1.75, "direct_absorption_at_589_nm_per_μm": 6.5, "efficiency_of_an_ideal_solar_cell_0.5_μm_thick_by_direct_absorption_percent": 26.6}, "structure": {"cell": {"a": 5.518, "b": 6.383, "c": 6.535, "alpha": 76.96, "beta": 64.91, "gamma": 64.73}, "sites": [["N", "1a", 0, 0, 0], ["H", "1a", 0.0581, 0.0356, 0.8269], ["H", "1a", 0.1812, 0.9057, 0.0377], ["H", "1a", 0.8709, 0.905, 0.056], ["H", "1a", 0.8898, 0.1544, 0.0794], ["Ni", "1a", 0.2605, 0.4959, 0.501], ["W", "1a", 0.7543, 0.4958, 0.4992], ["Se", "1a", 0.1989, 0.1809, 0.4255], ["Se", "1a", 0.3974, 0.4012, 0.8124], ["Se", "1a", 0.62, 0.5898, 0.1824], ["Se", "1a", 0.8112, 0.8086, 0.5754]], "relaxed_in": "r²SCAN+rVV10", "starting_structure": "a calculated one from the Alexandria database"}, "ground_state": {"method": "r²SCAN+rVV10", "program": "dft", "energy_above_hull_meV_per_atom": 43, "magnetic_order": "antiferromagnetic"}, "notes_on_the_results": {"notes": ["Every transition is moved up by 1.32 eV, which makes the least direct gap 1.75 eV, as in HSE06. The band gap in HSE06 is 1.68 eV, and without phonons nothing is absorbed between the two.", "The transition across r²SCAN+rVV10's least direct gap is weak: its Kane energy 2|p|²/m is 0.10 eV, as a mean over polarisations. The first transition at that point whose mean Kane energy is 1 eV or more lies 2.55 eV higher. But absorption is strong just above that gap, so the transition across the least direct gap doesn't describe the edge.", "Up to 9 eV, the mean ε₂, smoothed by 0.1 eV, has peaks of 8.5 at 1.8 eV, 7.8 at 3.9 eV and 4.7 at 8.9 eV.", "Light of 589 nm lies above the direct gap, so the index there is the real part of a complex one, which we haven't tested and which can change fast with the wavelength. The mean index rises by 0.3116 from 656 to 486 nm, for an Abbe number of 5.0, which doesn't count, since the crystal absorbs at or near those wavelengths.", "The mean indices, the absorption, its onsets and the efficiency are from n and k averaged over the three principal polarisations, whose permittivities are the eigenvalues of the complex tensor. The electronic permittivity is the mean of those eigenvalues in the static limit, and so needn't be the mean index squared. At 589 nm the three polarisations have indices of 2.16, 2.39 and 3.12, and coefficients 4πk/λ of 3.9, 1.7 and 14 per μm. Where the polarisations differ much, a real film or powder can be far from their mean, depending on its grains' size and orientation.", "Sunlight (AM1.5G) offers 23.2 mA/cm² above the band gap of 1.68 eV, of which a film 500 nm thick on a mirror, with no reflection at its front, absorbs 21.0 by direct transitions. With only the radiative loss of a perfect absorber with that gap, a film's efficiency would be 26.6%. That is as uncertain as the absorption near the edge.", "The shift exceeds the gap that it corrects, so the strength of the absorption near the edge is uncertain. Where that absorption is strong, the index is uncertain too, even at long wavelengths. In a magnet one shift for all transitions is crude, and those within an ion's own shell, which colour many such crystals, are missing. Local fields would lower the index and the absorption most for light polarised perpendicular to its chains. If p, d or f levels of W form a band edge, spin–orbit coupling mixes them, which can brighten a weak or forbidden transition, though not one that parity forbids."]}, "run_times": {"this_property": ["HSE06 single point with band energies (22 atoms, 24 k-points, bands at 6 k-points, spin-polarised): 2.8 min on 16 vCPUs (Intel Xeon).", "r²SCAN+rVV10 single point with independent-particle optics (22 atoms, 126 k-points, 201 bands, k·p interpolation between the k-points, spin-polarised): 5.5 min on 16 vCPUs (Intel Xeon).", "r²SCAN+rVV10 single point with independent-particle optics (22 atoms, 126 k-points, 1 k-point for the optics, 47 empty bands, spin-polarised): 92 s on 16 vCPUs (AMD EPYC).", "Together these used 2.6 vCPU-hours."]}}